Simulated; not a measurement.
{"property": "migration barrier, by several methods", "host": "LaAlO3", "host_structure": "rhombohedral", "defect": "interstitial Na", "charge": 1, "unpaired_electrons": 0, "definition": "The highest point of the lowest path that was found on which the guest can travel without end in at least one direction, counted from the defect's lowest form (a form is a relaxed local minimum), at a fixed charge and spin. As for diffusion in equilibrium, the path needn't pass through that form, though a guest that starts there has to get out of it first. The guest may take a host atom's site while that atom stays beside it (within 3.3 Å for the lowest form, unless the path has a lower one, and about 4.7 Å on the way, or 0.3 Å more in the larger cell). It leaves out the energy to form the defect, and any trapping at others. That path is r²SCAN's, for travel in all three dimensions, to within about 0.05 eV. Only this charge was tried. It needn't be the stable one at a given Fermi level.", "in_every_method": "The structures are r²SCAN's, in fixed supercells on the host's r²SCAN lattice, and the other methods' values are at those. A method shares the doubts of those that it builds on. There is no zero-point, thermal or spin–orbit term, and the two functionals have no added dispersion term. The values are for supercells with no spin polarisation, and a state with opposite moments on two parts of the defect can be lower. A charged cell has a uniform background, and no correction, which would nearly cancel in a barrier.", "check_against_measurements": "The only measured barriers of interstitials in oxides were of H, Li and He in TiO₂, SnO₂ and In₂O₃. The methods agreed far better with each other than with those. The search can miss a lower form or path, which no later method would mend, and a measured barrier can include trapping or be along a harder direction.", "methods": [{"method": "r²SCAN", "program": "dft", "how": "Plane-wave PAW DFT, on the host's r²SCAN lattice, with the supercell fixed and all atoms free. Forms were relaxed from many starts and joined by climbing-image elastic bands, in r²SCAN at 420 eV, in 80 sites with one mean-value k-point. The search then went on from its low forms and hops in 270 sites with the Γ point. In all it took 58 relaxations and 44 bands in r²SCAN. r²SCAN's barrier is from single points on the deciding structures, at 520 eV with one mean-value k-point. Those runs were made earlier, and aren't among the times below.", "known_error": "It missed 5 measured barriers in oxides by 0.42 eV on average (at worst 1.16 too low).", "barrier_eV": 1.14}, {"method": "HSE06", "program": "dft", "how": "r²SCAN's value, plus the change from r²SCAN to HSE06 in self-consistent single points, in 80 sites at 520 eV with one mean-value k-point.", "known_error": "It missed 5 measured barriers in oxides by 0.44 eV on average (at worst 1.17 too low).", "barrier_eV": 1.1}, {"method": "RPA+ on r²SCAN's orbitals", "program": "dft", "how": "r²SCAN's value, plus the change from r²SCAN to exact exchange with random-phase correlation and a local short-range correction, evaluated once on r²SCAN's orbitals. That is for the whole cell of 80 sites at 500 eV, without the cores' correlation, at the one k-point (½, ½, 0).", "known_error": "It missed 5 measured barriers in oxides by 0.47 eV on average (at worst 1.16 too low). Another k-point moved its change by up to 0.24 eV in a test with a small gap, and by 0.03 or less in four others.", "barrier_eV": 1.21, "each_run_with_its_scf": ["11.9 minutes on 32 vCPUs, with 19 GiB", "12.6 minutes on 32 vCPUs, with 19 GiB"]}, {"method": "RPA+ on HSE06's orbitals", "program": "dft", "how": "HSE06's value, plus the change from HSE06 to exact exchange with random-phase correlation and a local short-range correction, evaluated once on HSE06's orbitals. That is for the whole cell of 80 sites at 500 eV, without the cores' correlation, at the one k-point (½, ½, 0).", "known_error": "It missed 5 measured barriers in oxides by 0.47 eV on average (at worst 1.16 too low). Other k-points moved its change by up to 0.05 eV in five hops in Si and Ge.", "barrier_eV": 1.21, "each_run_with_its_scf": ["15.0 minutes on 32 vCPUs, with 28 GiB", "16.5 minutes on 32 vCPUs, with 28 GiB"]}, {"method": "CCSD(T) embedded in RPA+", "program": "dft", "how": "The value in RPA+ on HSE06's orbitals, plus the change when coupled cluster with singles, doubles and perturbative triples replaces it for 40 electrons on and around 1 Na and 4 O, in the same cell and at the same k-point. It keeps about 8 to 11 virtual natural orbitals for each occupied one, with an MP2 correction for more. The rest of the crystal stays in RPA+.", "known_error": "It missed 5 measured barriers in oxides by 0.46 eV on average (at worst 1.13 too low). A larger region or more virtual orbitals moved it by up to 0.03 eV in five simple closed-shell hops.", "barrier_eV": 1.2, "each_run_with_its_scf_and_rpa": ["30.8 minutes on 32 vCPUs, with 28 GiB", "29.8 minutes on 32 vCPUs, with 28 GiB"]}], "warnings_in_those_runs": {"correlation_precision": "With these settings, the correlated method runs partly below double precision."}, "structures": {"about": "r²SCAN's places in the smaller cell, in Å, of the atoms near the change, at the minimum and then at the saddle, where like atoms are paired by nearness. The saddle needn't lie beside the minimum, so the arrows needn't show a single hop, and an atom's periodic image may be nearer to the guest than the place that is shown. A star marks CCSD(T)'s region.", "unit_cell_ang": [[5.368, 0.0, 0.0], [-2.684, 4.649, 0.0], [0.0, 0.0, 13.11]], "supercell_ang": [[5.368, 3.099, 8.74], [-5.368, 3.099, 8.74], [0.0, -6.198, 8.74]], "atoms": ["Na* 0.00 0.00 0.00 → -0.75 0.25 1.09", "O* -1.43 -0.92 1.10 → -1.63 -1.35 1.08", "O* 1.43 0.92 -1.10 → 1.43 0.99 -1.04", "O* -1.43 0.70 -1.26 → -1.27 0.64 -0.98", "O* 1.43 -0.70 1.25 → 1.18 -0.78 1.00", "O -0.16 0.02 3.29 → -0.15 0.00 3.16", "O -2.47 1.58 1.08 → -2.60 1.39 1.19", "La 0.00 1.98 1.39 → 0.37 2.17 1.10", "Al -2.70 -0.01 -0.01 → -2.83 -0.07 -0.07", "Al 0.00 -1.56 2.20 → 0.02 -1.71 2.25", "La 0.00 -1.98 -1.39 → -0.01 -1.62 -1.12", "Al 0.00 1.56 -2.20 → 0.01 1.52 -2.13", "Al 2.70 0.01 0.00 → 2.63 0.01 0.01", "La -2.67 -0.01 3.24 → -2.73 -0.05 3.32", "O 2.48 -1.59 -1.08 → 2.58 -1.47 -1.19", "O -1.32 2.45 3.36 → -1.21 2.51 3.24", "O -0.16 3.08 -1.02 → -0.05 3.19 -1.12", "O 0.17 -3.09 1.02 → 0.18 -3.26 1.24"]}, "run_times": ["r²SCAN single point, in the DFT code, 2 runs (81 atoms): 6 to 10 s each on 16 vCPUs (AMD EPYC).", "HSE06 single point, in the DFT code, 2 runs (81 atoms): 44 to 45 s each on 16 vCPUs (AMD EPYC).", "RPA+ single point on r²SCAN's orbitals, in the DFT code, 2 runs (81 atoms): 717 to 759 s each on 32 vCPUs (AMD EPYC).", "RPA+ single point on HSE06's orbitals, in the DFT code, 2 runs (81 atoms): 901 to 992 s each on 32 vCPUs (AMD EPYC).", "CCSD(T) within RPA+ single point on HSE06's orbitals, in the DFT code, 2 runs (81 atoms): 1,789 to 1,852 s each on 32 vCPUs (AMD EPYC)."]}